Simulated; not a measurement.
{"series": "GaN with n Be on cation sites and n Ge on cation sites, in a cell of 48 formula units, stress-free", "what_changes": "the number n", "about": "These values are gathered from the members' own records, and the series may have further members that aren't given here. A pair of members is compared in the methods that have both. The methods disagree on it if two put it in opposite orders, each by more than any stated margin, and it's otherwise too close to tell if one is within that margin. Signs are counted likewise. A percentage is null where the mean size is within the margin. Agreement between methods doesn't show that they're right.", "quantities": [{"quantity": "the rock salt phase's energy over the wurtzite phase's, in meV per formula unit", "methods_and_checks": ["DFT, from structures that the learned potential PET-MAD proposed. Each semilocal functional has its own relaxations, and any other method is a single point on those of r²SCAN+rVV10. Rock salt's cations are always quasi-random. The nearest checks against measurements follow, for r²SCAN+rVV10. The dopant's share past which rock salt is lower than wurtzite, against where it first appears in films: 33% off on 4 values (mark 25%). This missed our marks. It's 49% against 35 to 40% in AlScN, 37% against 58% in ZnMgO, and 19% against 30% in AlCrN."], "members": [{"member": "n = 0 (Ga48N48)", "r²SCAN+rVV10": 891.3, "r²SCAN": 947.1, "PBEsol": 860.5, "LDA": 880.6, "HSE06": 955.1, "RPA@r²SCAN": 882.7}, {"member": "n = 2 (Ga44Be2Ge2N48)", "r²SCAN+rVV10": 889.5, "r²SCAN": 940.6, "PBEsol": 851.3, "LDA": 871.2, "HSE06": 947.7}, {"member": "n = 4 (Ga40Be4Ge4N48)", "r²SCAN+rVV10": 873.7, "r²SCAN": 921.1, "PBEsol": 831.4, "LDA": 850.2, "HSE06": 926.3}, {"member": "n = 6 (Ga36Be6Ge6N48)", "r²SCAN+rVV10": 865.5, "r²SCAN": 907.9, "PBEsol": 818.3, "LDA": 836.5, "HSE06": 912.4}, {"member": "n = 8 (Ga32Be8Ge8N48)", "note": "Its own record lists a doubt. In r²SCAN, the rock salt phase distorted past our own limit of 0.40 Å rms.", "r²SCAN+rVV10": 871.5, "PBEsol": 820.2, "LDA": 837.9, "HSE06": 913.6}, {"member": "n = 12 (Ga24Be12Ge12N48)", "note": "No value, as the rock salt phase distorted past our own limit of 0.40 Å rms."}], "agreement": {"margin": 2.0, "all methods": {"on_each_member's_sign": {"agree": 5, "disagree": 0}, "on_each_pair's_order": {"agree": 8, "disagree": 0, "too_close_to_tell": 2}}, "PBEsol against r²SCAN+rVV10": {"on_each_member's_sign": {"agree": 5, "disagree": 0}, "on_each_pair's_order": {"agree": 8, "disagree": 0, "too_close_to_tell": 2}, "mean_difference": -42.0, "mean_absolute_difference_as_percent_of_the_mean_size": 4.8, "mean_absolute_difference_in_changes_between_members_as_percent_of_their_mean_size": 71.8}, "LDA against r²SCAN+rVV10": {"on_each_member's_sign": {"agree": 5, "disagree": 0}, "on_each_pair's_order": {"agree": 8, "disagree": 0, "too_close_to_tell": 2}, "mean_difference": -23.0, "mean_absolute_difference_as_percent_of_the_mean_size": 2.6, "mean_absolute_difference_in_changes_between_members_as_percent_of_their_mean_size": 81.2}, "HSE06 against r²SCAN+rVV10": {"on_each_member's_sign": {"agree": 5, "disagree": 0}, "on_each_pair's_order": {"agree": 8, "disagree": 0, "too_close_to_tell": 2}, "mean_difference": 52.7, "mean_absolute_difference_as_percent_of_the_mean_size": 6.0, "mean_absolute_difference_in_changes_between_members_as_percent_of_their_mean_size": 78.6}, "r²SCAN against r²SCAN+rVV10": {"on_each_member's_sign": {"agree": 4, "disagree": 0}, "on_each_pair's_order": {"agree": 5, "disagree": 0, "too_close_to_tell": 1}, "mean_difference": 49.2, "mean_absolute_difference_as_percent_of_the_mean_size": 5.6, "mean_absolute_difference_in_changes_between_members_as_percent_of_their_mean_size": 47.1}}}, {"quantity": "the wurtzite phase's gap, in eV", "methods_and_checks": ["DFT, from structures that the learned potential PET-MAD proposed. Each semilocal functional has its own relaxations, and any other method is a single point on those of r²SCAN+rVV10. The gap counts a defect's level. The nearest checks against measurements follow. The HSE06 gap, against AlScN, AlBN, AlYN and ZnMgO films: 12% off on 13 values (mark 10%); the changes are 39% off; 7 of 8 go the right way. This missed our marks."], "members": [{"member": "n = 0 (Ga48N48)", "r²SCAN+rVV10": 2.37, "r²SCAN": 2.36, "PBEsol": 1.89, "LDA": 2.13, "HSE06": 3.26, "G₀W₀@r²SCAN": 3.6}, {"member": "n = 2 (Ga44Be2Ge2N48)", "r²SCAN+rVV10": 2.34, "r²SCAN": 2.34, "PBEsol": 1.86, "LDA": 2.09, "HSE06": 3.23}, {"member": "n = 4 (Ga40Be4Ge4N48)", "r²SCAN+rVV10": 2.17, "r²SCAN": 2.16, "PBEsol": 1.69, "LDA": 1.9, "HSE06": 3.05}, {"member": "n = 6 (Ga36Be6Ge6N48)", "r²SCAN+rVV10": 2.04, "r²SCAN": 2.04, "PBEsol": 1.57, "LDA": 1.76, "HSE06": 2.91}, {"member": "n = 8 (Ga32Be8Ge8N48)", "r²SCAN+rVV10": 2.15, "r²SCAN": 2.15, "PBEsol": 1.67, "LDA": 1.86, "HSE06": 3.04}, {"member": "n = 12 (Ga24Be12Ge12N48)", "r²SCAN+rVV10": 2.33, "r²SCAN": 2.33, "PBEsol": 1.83, "LDA": 2.02, "HSE06": 3.22}], "agreement": {"margin": 0.03, "all methods": {"on_each_member's_sign": {"agree": 6, "disagree": 0}, "on_each_pair's_order": {"agree": 11, "disagree": 0, "too_close_to_tell": 4}}, "r²SCAN against r²SCAN+rVV10": {"on_each_member's_sign": {"agree": 6, "disagree": 0}, "on_each_pair's_order": {"agree": 11, "disagree": 0, "too_close_to_tell": 4}, "mean_difference": -0.00333, "mean_absolute_difference_as_percent_of_the_mean_size": 0.1, "mean_absolute_difference_in_changes_between_members_as_percent_of_their_mean_size": 3.4}, "PBEsol against r²SCAN+rVV10": {"on_each_member's_sign": {"agree": 6, "disagree": 0}, "on_each_pair's_order": {"agree": 12, "disagree": 0, "too_close_to_tell": 3}, "mean_difference": -0.482, "mean_absolute_difference_as_percent_of_the_mean_size": 21.6, "mean_absolute_difference_in_changes_between_members_as_percent_of_their_mean_size": 6.3}, "LDA against r²SCAN+rVV10": {"on_each_member's_sign": {"agree": 6, "disagree": 0}, "on_each_pair's_order": {"agree": 12, "disagree": 0, "too_close_to_tell": 3}, "mean_difference": -0.273, "mean_absolute_difference_as_percent_of_the_mean_size": 12.2, "mean_absolute_difference_in_changes_between_members_as_percent_of_their_mean_size": 20.2}, "HSE06 against r²SCAN+rVV10": {"on_each_member's_sign": {"agree": 6, "disagree": 0}, "on_each_pair's_order": {"agree": 12, "disagree": 0, "too_close_to_tell": 3}, "mean_difference": 0.885, "mean_absolute_difference_as_percent_of_the_mean_size": 39.6, "mean_absolute_difference_in_changes_between_members_as_percent_of_their_mean_size": 5.5}}}, {"quantity": "the barrier to uniform reversal by the layered hexagonal structure, in meV per formula unit", "methods_and_checks": ["DFT, from structures that the learned potential PET-MAD proposed. Each semilocal functional has its own relaxations, and any other method is a single point on those of r²SCAN+rVV10. A barrier is its top over the starting state, so it leaves out the larger climb from any lower structure on the way. Barriers have no measured values. The nearest checks against measurements follow, for r²SCAN+rVV10. The steepest slope of a uniform reversal's energy against its polarisation, in stress-free cells, against alloy films' coercive fields: 4.0 times as large on 9 values (mark 50%). This missed our marks. In clamped AlScN it's 6 times. Films switch by nuclei and moving walls. That slope's relative changes, against those of coercive fields: the changes are 39% off; 12 of 14 go the right way. This met our marks."], "members": [{"member": "n = 0 (Ga48N48)", "r²SCAN+rVV10": 490.2, "r²SCAN": 495.4, "PBEsol": 468.1, "LDA": 487.0, "HSE06": 489.7, "RPA@r²SCAN": 488.3}, {"member": "n = 2 (Ga44Be2Ge2N48)", "r²SCAN+rVV10": 479.9, "r²SCAN": 483.9, "PBEsol": 457.0, "LDA": 475.4, "HSE06": 478.7}, {"member": "n = 4 (Ga40Be4Ge4N48)", "r²SCAN+rVV10": 453.5, "r²SCAN": 456.8, "PBEsol": 431.4, "LDA": 448.2, "HSE06": 451.6}, {"member": "n = 6 (Ga36Be6Ge6N48)", "r²SCAN+rVV10": 458.9, "r²SCAN": 460.8, "PBEsol": 435.3, "LDA": 452.3, "HSE06": 456.1}, {"member": "n = 8 (Ga32Be8Ge8N48)", "r²SCAN+rVV10": 469.7, "r²SCAN": 470.3, "PBEsol": 444.9, "LDA": 462.0, "HSE06": 466.8}, {"member": "n = 12 (Ga24Be12Ge12N48)", "r²SCAN+rVV10": 463.9, "r²SCAN": 462.7, "PBEsol": 438.7, "LDA": 455.1, "HSE06": 461.0}], "agreement": {"margin": 2.0, "all methods": {"on_each_member's_sign": {"agree": 6, "disagree": 0}, "on_each_pair's_order": {"agree": 14, "disagree": 0, "too_close_to_tell": 1}}, "r²SCAN against r²SCAN+rVV10": {"on_each_member's_sign": {"agree": 6, "disagree": 0}, "on_each_pair's_order": {"agree": 14, "disagree": 0, "too_close_to_tell": 1}, "mean_difference": 2.3, "mean_absolute_difference_as_percent_of_the_mean_size": 0.6, "mean_absolute_difference_in_changes_between_members_as_percent_of_their_mean_size": 17.3}, "PBEsol against r²SCAN+rVV10": {"on_each_member's_sign": {"agree": 6, "disagree": 0}, "on_each_pair's_order": {"agree": 15, "disagree": 0}, "mean_difference": -23.4, "mean_absolute_difference_as_percent_of_the_mean_size": 5.0, "mean_absolute_difference_in_changes_between_members_as_percent_of_their_mean_size": 9.6}, "LDA against r²SCAN+rVV10": {"on_each_member's_sign": {"agree": 6, "disagree": 0}, "on_each_pair's_order": {"agree": 15, "disagree": 0}, "mean_difference": -6.02, "mean_absolute_difference_as_percent_of_the_mean_size": 1.3, "mean_absolute_difference_in_changes_between_members_as_percent_of_their_mean_size": 15.4}, "HSE06 against r²SCAN+rVV10": {"on_each_member's_sign": {"agree": 6, "disagree": 0}, "on_each_pair's_order": {"agree": 15, "disagree": 0}, "mean_difference": -2.03, "mean_absolute_difference_as_percent_of_the_mean_size": 0.4, "mean_absolute_difference_in_changes_between_members_as_percent_of_their_mean_size": 7.1}}}, {"quantity": "the barrier on the lowest free path found, in meV per formula unit", "methods_and_checks": ["DFT, from structures that the learned potential PET-MAD proposed. Each semilocal functional has its own relaxations, and any other method is a single point on those of r²SCAN+rVV10. A barrier is its top over the starting state, so it leaves out the larger climb from any lower structure on the way. On a free path the rows of atoms needn't reverse in step, so its barrier depends on the cell's size. The main method is r²SCAN+rVV10. The other methods have only the saddle that is highest in the main one. Barriers have no measured values. The nearest checks against measurements follow, for r²SCAN+rVV10. The steepest slope of a uniform reversal's energy against its polarisation, in stress-free cells, against alloy films' coercive fields: 4.0 times as large on 9 values (mark 50%). This missed our marks. In clamped AlScN it's 6 times. Films switch by nuclei and moving walls. That slope's relative changes, against those of coercive fields: the changes are 39% off; 12 of 14 go the right way. This met our marks."], "members": [{"member": "n = 0 (Ga48N48)", "r²SCAN+rVV10": 126.2, "r²SCAN": 120.0, "PBEsol": 118.5, "LDA": 126.6, "HSE06": 116.4}, {"member": "n = 2 (Ga44Be2Ge2N48)", "r²SCAN+rVV10": 118.7, "r²SCAN": 112.7, "PBEsol": 110.7, "LDA": 118.3, "HSE06": 109.6}, {"member": "n = 4 (Ga40Be4Ge4N48)", "r²SCAN+rVV10": 110.7, "r²SCAN": 104.6, "PBEsol": 104.4, "LDA": 111.7, "HSE06": 101.0}, {"member": "n = 6 (Ga36Be6Ge6N48)", "r²SCAN+rVV10": 101.5, "r²SCAN": 95.4, "PBEsol": 95.6, "LDA": 102.4, "HSE06": 92.1}, {"member": "n = 8 (Ga32Be8Ge8N48)", "r²SCAN+rVV10": 103.7, "r²SCAN": 97.5, "PBEsol": 97.8, "LDA": 104.8, "HSE06": 94.4}, {"member": "n = 12 (Ga24Be12Ge12N48)", "r²SCAN+rVV10": 102.3, "r²SCAN": 96.5, "PBEsol": 97.4, "LDA": 104.3, "HSE06": 93.8}], "agreement": {"margin": 2.0, "all methods": {"on_each_member's_sign": {"agree": 6, "disagree": 0}, "on_each_pair's_order": {"agree": 13, "disagree": 0, "too_close_to_tell": 2}}, "r²SCAN against r²SCAN+rVV10": {"on_each_member's_sign": {"agree": 6, "disagree": 0}, "on_each_pair's_order": {"agree": 13, "disagree": 0, "too_close_to_tell": 2}, "mean_difference": -6.07, "mean_absolute_difference_as_percent_of_the_mean_size": 5.5, "mean_absolute_difference_in_changes_between_members_as_percent_of_their_mean_size": 1.4}, "PBEsol against r²SCAN+rVV10": {"on_each_member's_sign": {"agree": 6, "disagree": 0}, "on_each_pair's_order": {"agree": 13, "disagree": 0, "too_close_to_tell": 2}, "mean_difference": -6.45, "mean_absolute_difference_as_percent_of_the_mean_size": 5.8, "mean_absolute_difference_in_changes_between_members_as_percent_of_their_mean_size": 11.9}, "LDA against r²SCAN+rVV10": {"on_each_member's_sign": {"agree": 6, "disagree": 0}, "on_each_pair's_order": {"agree": 13, "disagree": 0, "too_close_to_tell": 2}, "mean_difference": 0.833, "mean_absolute_difference_as_percent_of_the_mean_size": 0.9, "mean_absolute_difference_in_changes_between_members_as_percent_of_their_mean_size": 7.9}, "HSE06 against r²SCAN+rVV10": {"on_each_member's_sign": {"agree": 6, "disagree": 0}, "on_each_pair's_order": {"agree": 13, "disagree": 0, "too_close_to_tell": 2}, "mean_difference": -9.3, "mean_absolute_difference_as_percent_of_the_mean_size": 8.4, "mean_absolute_difference_in_changes_between_members_as_percent_of_their_mean_size": 4.7}}}, {"quantity": "the polarisation that reverses by the layered hexagonal structure, in μC/cm²", "methods_and_checks": ["DFT, from structures that the learned potential PET-MAD proposed. Each semilocal functional has its own relaxations, and any other method is a single point on those of r²SCAN+rVV10. The nearest checks against measurements follow, for r²SCAN+rVV10. The polarisation, against the remanent one of AlScN, AlBN, AlYN, AlGdN, GaScN and ZnMgO films: 7% off on 15 values (mark 10%); the changes are 37% off; 6 of 6 go the right way. This met our marks."], "members": [{"member": "n = 0 (Ga48N48)", "r²SCAN+rVV10": 134.2, "r²SCAN": 133.5, "PBEsol": 133.7, "LDA": 136.6}, {"member": "n = 2 (Ga44Be2Ge2N48)", "r²SCAN+rVV10": 135.5, "r²SCAN": 134.8, "PBEsol": 135.1, "LDA": 137.9}, {"member": "n = 4 (Ga40Be4Ge4N48)", "r²SCAN+rVV10": 136.7, "r²SCAN": 136.0, "PBEsol": 136.3, "LDA": 139.1}, {"member": "n = 6 (Ga36Be6Ge6N48)", "r²SCAN+rVV10": 138.2, "r²SCAN": 137.5, "PBEsol": 137.8, "LDA": 140.6}, {"member": "n = 8 (Ga32Be8Ge8N48)", "r²SCAN+rVV10": 140.0, "r²SCAN": 139.3, "PBEsol": 139.7, "LDA": 142.5}, {"member": "n = 12 (Ga24Be12Ge12N48)", "r²SCAN+rVV10": 143.0, "r²SCAN": 142.3, "PBEsol": 142.7, "LDA": 145.5}], "agreement": {"margin": 0.3, "all methods": {"on_each_member's_sign": {"agree": 6, "disagree": 0}, "on_each_pair's_order": {"agree": 15, "disagree": 0}}, "r²SCAN against r²SCAN+rVV10": {"on_each_member's_sign": {"agree": 6, "disagree": 0}, "on_each_pair's_order": {"agree": 15, "disagree": 0}, "mean_difference": -0.7, "mean_absolute_difference_as_percent_of_the_mean_size": 0.5, "mean_absolute_difference_in_changes_between_members_as_percent_of_their_mean_size": 0.0}, "PBEsol against r²SCAN+rVV10": {"on_each_member's_sign": {"agree": 6, "disagree": 0}, "on_each_pair's_order": {"agree": 15, "disagree": 0}, "mean_difference": -0.383, "mean_absolute_difference_as_percent_of_the_mean_size": 0.3, "mean_absolute_difference_in_changes_between_members_as_percent_of_their_mean_size": 2.2}, "LDA against r²SCAN+rVV10": {"on_each_member's_sign": {"agree": 6, "disagree": 0}, "on_each_pair's_order": {"agree": 15, "disagree": 0}, "mean_difference": 2.43, "mean_absolute_difference_as_percent_of_the_mean_size": 1.8, "mean_absolute_difference_in_changes_between_members_as_percent_of_their_mean_size": 1.4}}}]}